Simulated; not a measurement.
{"formula": "Mg2PtIn", "space_group": "P4/mmm", "property": "electric field gradients and quadrupole couplings", "method": {"name": "r²SCAN", "program": "dft", "known_error": "These runs use's own PAW data, which differ from the ground state's."}, "notes": ["The gradients are for atoms at rest. Vzz is the tensor's principal value of largest size. A coupling is the size of eQVzz/h, for the isotope's tabulated quadrupole moment Q (Stone, IAEA, INDC(NDS)-0833, 2021).", "Spin–orbit coupling is left out, which can move the gradients at and beside Pt and In. In our tests it moved some heavy elements' by next to nothing, and Bi's in Bi₂Se₃ by over half.", "We haven't compared a gradient at Pt with measurement, so the known error doesn't cover it."], "caution": "Some of these results are doubtful; see the notes after them.", "structure": {"cell": {"a": 3.085, "c": 7.939}, "sites": [["Mg", "2g", 0, 0, 0.2052], ["Pt", "1c", 0.5, 0.5, 0], ["In", "1d", 0.5, 0.5, 0.5]], "relaxed_in": "r²SCAN", "starting_structure": "a calculated one from the Alexandria database"}, "values": {"sites": {"Mg": {"Vzz_1e21_V_per_m2": 0.43, "asymmetry": 0.0, "isotope": "25Mg", "quadrupole_coupling_size_MHz": 2.05, "highest_NQR_line_MHz": 0.616}, "Pt": {"Vzz_1e21_V_per_m2": 9.11, "asymmetry": 0.0, "Vzz_axis": "along c"}, "In": {"Vzz_1e21_V_per_m2": null}}}, "ground_state": {"method": "r²SCAN", "program": "dft", "energy_above_hull_meV_per_atom": 80, "magnetic_order": "none"}, "notes_on_the_results": {"notes": ["In 10²¹ V/m², Vzz comes out as −0.6 (asymmetry 0.00) at In. That isn't given as a value, since it changes much with the k-points.", "By Löwdin's projections in the DFT code, Pt's d orbitals hold 9.43 electrons, and dxy + dx²−y² − (dxz + dyz)/2 − dz² is −0.09, with z along the axis of Vzz. These counts move charge from anions to cations, so they compare only between sites with like neighbours, and to about 0.03 electron. A positive imbalance makes Vzz more positive, but uneven p orbitals, which aren't counted, often outweigh it.", "The gradient at Pt is what is left of large parts that cancel.", "At Mg, a coarser mesh of k-points may change the gradient by up to a quarter, or by 0.04 × 10²¹ V/m² where it is small.", "The remaining notes are on the crystal's structure and ground state.", "The crystal lies 80 meV per atom above another structure of this formula, one from our own calculations in space group P3m1."]}, "run_times": {"this_property": ["r²SCAN single point with electric field gradients (4 atoms, 12,960 k-points): 69 s on 4 vCPUs (Intel Xeon).", "r²SCAN single point with electric field gradients on a coarser k-mesh as a check (4 atoms, 5,054 k-points): 52 s on 4 vCPUs (Intel Xeon).", "r²SCAN single point (4 atoms, 2,700 k-points): 18 s on 4 vCPUs (Intel Xeon).", "Together these used 9.3 vCPU-minutes."]}}